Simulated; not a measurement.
{"formula": "CaZrO3", "space_group": "Pbam", "property": "Bader charges", "method": {"name": "r²SCAN, with Bader's analysis of the density", "program": "our DFT code", "known_error": "In our tests on over 100 crystals, our DFT code's and VASP's mean charges of an element differed by 0.01 e in the median, and by about 0.3 e at most, in perchlorates, where our DFT code's match a calculation with all the electrons."}, "notes": ["A Bader charge is not an oxidation state: in a salt it's usually smaller, and in an alloy it also counts how the atoms share the space.", "Our own script averages the atoms' charges, and gives any maximum of the density on a bond between two like atoms of a non-metal or metalloid to those atoms.", "The remaining notes are on the crystal's structure and ground state.", "The gap in r²SCAN is typically 20 to 30% too narrow, by our tests."], "values": {"mean_charges_e": {"Ca": 1.6, "Zr": 2.65, "O": -1.42}, "mean_basin_volumes_Å3": {"Ca": 12.3, "Zr": 9.9, "O": 14.4}}, "structure": {"cell": {"a": 5.755, "b": 11.331, "c": 8.026}, "sites": [["Ca", "4g", 0.2116, 0.1371, 0], ["Ca", "4h", 0.2447, 0.112, 0.5], ["Zr", "8i", 0.2421, 0.3746, 0.2502], ["O", "4e", 0, 0, 0.3108], ["O", "4f", 0, 0.5, 0.32], ["O", "4g", 0.2315, 0.932, 0], ["O", "4h", 0.2461, 0.8166, 0.5], ["O", "8i", 0.0235, 0.7413, 0.1851]], "relaxed_in": "r²SCAN", "starting_structure": "a calculated one from the Materials Project"}, "ground_state": {"method": "r²SCAN", "program": "our DFT code", "energy_above_hull_meV_per_atom": 27, "magnetic_order": "none"}, "notes_on_the_results": {"notes": ["The remaining notes are on the crystal's structure and ground state.", "The crystal's relaxation began in space group Pba2 with 40 atoms in the primitive cell, and ended within 0.03 Å of the higher symmetry of space group Pbam.", "The crystal lies 27 meV per atom above another structure of this formula, a measured one (COD 1532747) in space group Pnma."]}, "run_times": {"this_property": ["Our DFT code, r²SCAN single point with Bader charges (40 atoms, 80 k-points): 23 s on 16 vCPUs (AMD EPYC)."]}}